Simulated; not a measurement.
{"formula": "Sr3RuN3", "space_group": "P6_3/m", "property": "Bader charges", "method": {"name": "r²SCAN, with Bader's analysis of the density", "program": "our DFT code", "known_error": "In our tests on over 100 crystals, our DFT code's and VASP's mean charges of an element differed by 0.01 e in the median, and by about 0.3 e at most, in perchlorates, where our DFT code's match a calculation with all the electrons."}, "notes": ["A Bader charge is not an oxidation state: in a salt it's usually smaller, and in an alloy it also counts how the atoms share the space.", "Our own script averages the atoms' charges, and gives any maximum of the density on a bond between two like atoms of a non-metal or metalloid to those atoms.", "Electrons between the atoms, as in an electride, count as an atom's unless the density has a maximum there.", "The remaining notes are on the crystal's structure and ground state.", "r²SCAN can give a metal moments that are too large, or that the real one lacks, and can choose the wrong order."], "caution": "The crystal's structure or ground state is in some doubt; see the notes after the results.", "values": {"mean_charges_e": {"Sr": 1.38, "Ru": 0.58, "N": -1.5}, "mean_basin_volumes_Å3": {"Sr": 19.8, "Ru": 20.9, "N": 17.5}, "electrons_outside_the_atoms_per_formula_unit": 0.24}, "structure": {"cell": {"a": 7.787, "c": 5.266}, "sites": [["Sr", "6h", 0.357, 0.0916, 0.25], ["Ru", "2c", "1/3", "2/3", 0.25], ["N", "6h", 0.1092, 0.6908, 0.25]], "relaxed_in": "r²SCAN", "starting_structure": "a calculated one from the Materials Project"}, "ground_state": {"method": "r²SCAN", "program": "our DFT code", "energy_above_hull_meV_per_atom": 0, "magnetic_order": "antiferromagnetic"}, "notes_on_the_results": {"notes": ["The density has maxima away from the nuclei, whose 0.24 electrons per formula unit belong to no atom.", "The basins leave out 4% of the cell, where the density is under 0.001 electrons per bohr³ or belongs to no atom.", "The remaining notes are on the crystal's structure and ground state.", "The ground state's bands, in r²SCAN, touch or overlap only slightly, and that functional can close a real gap.", "The ground state leaves out spin–orbit coupling, which is strong on Ru, and can change or remove the moments, and with them the order and any gap."]}, "run_times": {"this_property": ["Our DFT code, r²SCAN single point with Bader charges (28 atoms, 192 k-points, spin-polarised): 58 s on 16 vCPUs (AMD EPYC)."]}}